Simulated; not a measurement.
{"material": "RuAl on Ge(001)", "family": "metallic compounds on silicon and germanium", "design": {"semiconductor": "Ge", "face": "(001)", "contact": "RuAl"}, "name": "RuAl on Ge(001)", "semiconductor": "Ge", "semiconductor_face": "(001)", "contact": "RuAl", "contact_structure": "CsCl type", "contact_space_group": "Pm-3m", "spin": "none, so any magnetic order is left out", "terminating_element": null, "segregated_element": null, "method": "Periodic cells of alternating semiconductor and contact, each with two interfaces and its own orientation of the contact, which takes the strain. The learned potential PET-MAD chose each cell's endings and arrangement. Our DFT code then relaxed all but the semiconductor's middle in r²SCAN (PAW, 480 eV). A barrier joins r²SCAN's Fermi level to the bulk's HSE06 band edges through the electrostatic potential in that middle, with spin–orbit coupling in the valence edge. It and the interface energy are means of the cell's two interfaces. The interface energy is against the bulk semiconductor and the strained contact, whose strain energy is the learned potential's, at the chemical potentials given, which are in the middle of any range that is left free, and against the pure element for any added atoms. That with no reservoir has each cell at the potentials that favour it least, of those that the two crystals allow. A relaxation has settled once its forces are under 0.12 eV/Å and the next step promises under 0.03 eV, or once they are under 0.35 eV/Å and two steps have gained under 0.03 eV.", "check_against_measurements": {"summary": "This method failed its comparison with measurements on such contacts. Against published barriers of 12 compound contacts on Si and Ge, half of them sputtered nitrides and most with one reading, it was 0.30 eV off (root mean square). The difference between two contacts was 0.36 eV off, which is worse than the 0.26 eV of predicting none, and had the right sign in only 7 of 18 pairs that differ by 0.2 eV or more. Three of the nitrides, including the worst miss, had an amorphous layer at the interface, which the calculation lacks, but it fails without them too. SiGe and interface energies are unchecked. So these values are this method's, and aren't known to be a real contact's.", "properties": {}}, "known_limit": "In the comparison with measurements, six of the seven contacts on Ge whose electron barriers were calculated under 0.35 eV measure 0.49 to 0.60 eV. So a low calculated electron barrier on Ge, or a high one for holes, is probably not a real contact's.", "notes": ["every interface is clean and at 0 K; the search lets the outer 3 to 4 Å of each crystal mix, which for a reactive metal can take up most or all of the contact, as that may be only 11 Å thick", "the search is short and can miss the lowest arrangement, and the barriers have no image lowering or band bending", "the k-mesh is shifted to leave out the zone's centre, so states at a band's very edge aren't sampled; a negative barrier means that the Fermi level lies in the band, and its size is rough", "VASP supplied the band edges' small steps from the k-mesh to the true extrema, and the spin–orbit shift"], "caution": "Some of these results are doubtful; see the notes after them.", "electron_barrier_eV": 0.64, "hole_barrier_eV": 0.01, "hse06_band_gap_eV": 0.65, "interface_energy_J_per_m2": 0.97, "interface_energy_with_no_reservoir_J_per_m2": 1.08, "values_are": "means over the cells", "cells_without_a_result": 0, "barrier_standard_error_eV": 0.08, "barrier_standard_error_is": "from the 0.14 eV by which such a contact's cells usually scatter", "chemical_potentials_against_the_elements_eV": {"Ge": 0.0, "Ru": -0.71, "Al": -0.71}, "cells": [{"contact_face": "(110)", "contact_strains_percent": [0.9, -4.8], "area_angstrom2": 96.6, "formula": "Al55Ge101Ru57", "electron_barrier_eV": 0.69, "hole_barrier_eV": -0.04, "interface_energy_J_per_m2": 0.66, "depth_of_the_deepest_atom_whose_bonding_differs_from_the_bulks_angstrom": 5.5, "k_mesh": [4, 2, 1], "largest_force_eV_per_angstrom": 0.039, "relaxation_settled": true, "thickest_mixed_layer_angstrom": 2.5, "contact_atoms": 112, "contact_atoms_over_3.6_angstrom_from_the_semiconductors": 76, "structure_from_the_learned_potential": {"lattice_angstrom": [[8.027, 0.0, 0.0], [0.0, 12.04, 0.0], [-0.012, 1.006, 38.674]], "species": ["Al", "Al", "Al", "Al", "Ru", "Ru", "Al", "Al", "Al", "Al", "Ru", "Ru", "Ru", "Ru", "Ru", "Ru", "Al", "Ge", "Al", "Al", "Al", "Al", "Al", "Al", "Ru", "Ru", "Ru", "Ru", "Ru", "Ru", "Ru", "Ru", "Ge", "Ge", "Ge", "Ge", "Ge", "Ge", "Ge", "Ge", "Ru", "Ge", "Ge", "Ge", "Ge", "Ge", "Ge", "Ge", "Ge", "Ge", "Ge", "Ge", "Ge", "Ge", "Ge", "Ge", "Ge", "Ge", "Ge", "Ge", "Ge", "Ge", "Ge", "Ge", "Ge", "Ge", "Ge", "Ge", "Ge", "Ge", "Ge", "Ge", "Ge", "Ge", "Ge", "Ge", "Ge", "Ge", "Ge", "Ge", "Ge", "Ge", "Ge", "Ge", "Ge", "Ge", "Ge", "Ge", "Ge", "Ge", "Ge", "Ge", "Ge", "Ge", "Ge", "Ge", "Ge", "Ge", "Ge", "Ge", "Ge", "Ge", "Ge", "Ge", "Ge", "Ge", "Ge", "Ge", "Ge", "Ge", "Ge", "Ge", "Ge", "Ge", "Ge", "Ge", "Ge", "Ge", "Ge", "Ge", "Ge", "Ge", "Ge", "Ge", "Ge", "Ge", "Ge", "Ge", "Ge", "Ge", "Ge", "Ge", "Ge", "Ru", "Ru", "Ru", "Ru", "Ru", "Ru", "Ru", "Ru", "Al", "Al", "Al", "Al", "Al", "Al", "Al", "Al", "Ru", "Ru", "Ru", "Ru", "Al", "Al", "Ru", "Ru", "Ru", "Ru", "Al", "Al", "Al", "Al", "Al", "Al", "Ru", "Al", "Ru", "Al", "Ru", "Al", "Ru", "Al", "Ru", "Al", "Ru", "Al", "Ru", "Al", "Ru", "Al", "Ru", "Al", "Ru", "Al", "Ru", "Al", "Ru", "Al", "Ru", "Al", "Ru", "Al", "Ru", "Al", "Ru", "Al", "Ru", "Al", "Ru", "Al", "Ru", "Al", "Ru", "Al", "Ru", "Al", "Ru", "Al", "Ru", "Al", "Ru", "Al"], "cartesian_positions_angstrom": [[2.008, 2.0, -12.98], [6.023, 2.0, -12.979], [2.022, 11.023, -12.955], [6.009, 11.024, -12.954], [8.029, 3.526, -12.979], [8.029, 0.476, -12.965], [6.016, 5.015, -12.925], [2.015, 5.015, -12.925], [6.02, 8.015, -12.891], [2.012, 8.016, -12.891], [4.016, 3.508, -12.928], [4.016, 0.484, -12.918], [8.028, 9.51, -12.889], [8.029, 6.518, -12.906], [4.016, 6.52, -12.881], [4.016, 9.52, -12.873], [8.028, 2.042, -11.034], [8.028, 11.014, -10.955], [4.016, 1.987, -10.949], [8.029, 5.033, -10.898], [4.015, 4.974, -10.873], [4.014, 11.052, -10.855], [8.029, 7.961, -10.841], [4.016, 8.046, -10.831], [6.093, 0.505, -10.67], [1.937, 0.503, -10.672], [1.98, 3.484, -10.679], [6.05, 3.485, -10.679], [6.061, 9.552, -10.528], [1.968, 9.552, -10.528], [2.034, 6.499, -10.535], [5.998, 6.498, -10.535], [2.463, 1.993, -8.763], [5.564, 1.996, -8.759], [2.051, 11.143, -8.614], [5.968, 11.143, -8.615], [2.03, 4.901, -8.641], [5.99, 4.902, -8.641], [2.01, 8.023, -8.562], [6.009, 8.023, -8.562], [8.026, 2.024, -8.516], [8.023, 11.827, -7.312], [8.024, 4.24, -7.294], [4.01, 11.888, -7.16], [4.012, 4.179, -7.176], [8.024, 8.033, -7.078], [4.011, 8.029, -7.064], [4.015, 2.019, -5.788], [4.013, 6.059, -5.628], [4.013, 9.997, -5.625], [0.001, 2.003, -5.821], [0.0, 6.048, -5.644], [0.0, 10.023, -5.646], [6.02, 10.033, -4.257], [6.02, 2.007, -4.257], [6.02, 6.02, -4.257], [2.007, 10.033, -4.257], [2.007, 2.007, -4.257], [2.007, 6.02, -4.257], [6.02, 12.04, -2.838], [6.02, 4.013, -2.838], [6.02, 8.027, -2.838], [2.007, 12.04, -2.838], [2.007, 4.013, -2.838], [2.007, 8.027, -2.838], [0.0, 8.027, -1.419], [0.0, 0.0, -1.419], [0.0, 4.013, -1.419], [4.013, 8.027, -1.419], [4.013, 0.0, -1.419], [4.013, 4.013, -1.419], [0.0, 10.033, 0.0], [0.0, 2.007, 0.0], [0.0, 6.02, 0.0], [4.013, 10.033, 0.0], [4.013, 2.007, 0.0], [4.013, 6.02, 0.0], [2.007, 6.02, 1.419], [2.007, 10.033, 1.419], [2.007, 2.007, 1.419], [6.02, 6.02, 1.419], [6.02, 10.033, 1.419], [6.02, 2.007, 1.419], [2.007, 8.027, 2.838], [2.007, 12.04, 2.838], [2.007, 4.013, 2.838], [6.02, 8.027, 2.838], [6.02, 12.04, 2.838], [6.02, 4.013, 2.838], [4.013, 4.013, 4.257], [4.013, 8.027, 4.257], [4.013, 0.0, 4.257], [8.027, 4.013, 4.257], [8.027, 8.027, 4.257], [8.027, 0.0, 4.257], [4.01, 6.02, 5.638], [4.01, 10.054, 5.708], [4.01, 1.985, 5.707], [8.023, 6.02, 5.638], [8.023, 10.054, 5.708], [8.023, 1.985, 5.707], [6.016, 6.016, 7.029], [2.002, 6.016, 7.029], [2.002, 1.943, 7.156], [6.015, 1.943, 7.157], [2.002, 10.09, 7.156], [6.016, 10.09, 7.157], [2.002, 8.006, 8.444], [6.015, 8.006, 8.444], [2.001, 4.025, 8.445], [6.014, 4.025, 8.445], [2.002, 12.037, 8.728], [6.015, 12.036, 8.728], [8.021, 7.958, 9.836], [4.007, 7.958, 9.836], [4.006, 4.066, 9.838], [8.02, 4.066, 9.837], [8.021, 12.035, 10.261], [4.007, 12.035, 10.261], [8.018, 6.012, 11.307], [4.005, 6.012, 11.307], [8.019, 9.77, 11.452], [4.005, 9.77, 11.452], [8.019, 2.256, 11.457], [4.006, 2.256, 11.457], [1.998, 6.015, 12.809], [6.011, 6.015, 12.809], [1.997, 2.833, 12.901], [6.01, 9.197, 12.9], [1.997, 9.197, 12.9], [6.01, 2.833, 12.901], [2.003, 12.032, 13.132], [6.016, 12.032, 13.132], [1.997, 4.482, 14.785], [6.01, 4.482, 14.785], [6.01, 7.544, 14.786], [1.997, 7.544, 14.786], [1.999, 1.497, 15.024], [6.012, 1.497, 15.024], [6.012, 10.529, 15.026], [1.999, 10.529, 15.026], [8.018, 6.014, 15.087], [4.004, 6.014, 15.088], [4.005, 3.01, 15.154], [8.018, 9.018, 15.153], [8.018, 3.01, 15.153], [4.005, 9.017, 15.154], [8.019, 12.033, 15.22], [4.006, 12.033, 15.221], [8.019, 4.522, 17.156], [4.006, 7.507, 17.157], [4.006, 4.522, 17.157], [8.019, 7.507, 17.156], [1.999, 6.014, 17.142], [6.012, 6.014, 17.142], [4.006, 1.508, 17.225], [8.02, 10.518, 17.224], [8.019, 1.508, 17.224], [4.006, 10.518, 17.225], [6.012, 3.021, 17.214], [1.999, 9.006, 17.214], [1.999, 3.021, 17.214], [6.012, 9.006, 17.214], [6.012, 12.032, 17.258], [1.999, 12.032, 17.258], [6.011, 10.521, 19.358], [8.019, 9.009, 19.336], [1.999, 10.521, 19.358], [4.005, 9.008, 19.34], [6.012, 1.504, 19.355], [8.019, 12.03, 19.35], [2.0, 1.504, 19.355], [4.005, 12.03, 19.354], [6.012, 4.519, 19.316], [8.019, 3.02, 19.332], [1.999, 4.519, 19.316], [4.005, 3.02, 19.335], [6.011, 7.513, 19.318], [8.019, 6.018, 19.314], [1.999, 7.513, 19.318], [4.005, 6.018, 19.319], [4.005, 10.521, 21.485], [6.01, 9.013, 21.479], [8.018, 10.521, 21.48], [1.998, 9.013, 21.479], [4.005, 1.501, 21.474], [6.011, 12.025, 21.482], [8.018, 1.5, 21.468], [1.998, 12.025, 21.482], [4.005, 4.518, 21.463], [6.011, 3.016, 21.464], [8.018, 4.518, 21.456], [1.998, 3.016, 21.464], [4.005, 7.518, 21.474], [6.01, 6.023, 21.462], [8.018, 7.518, 21.466], [1.999, 6.023, 21.462], [1.998, 10.518, 23.628], [4.004, 9.02, 23.631], [6.01, 10.518, 23.628], [8.017, 9.015, 23.606], [2.0, 1.497, 23.594], [4.004, 12.023, 23.611], [6.008, 1.497, 23.595], [8.017, 12.018, 23.598], [2.003, 4.519, 23.592], [4.004, 3.007, 23.6], [6.005, 4.519, 23.592], [8.017, 3.013, 23.573], [2.0, 7.522, 23.624], [4.004, 6.027, 23.613], [6.008, 7.522, 23.624], [8.017, 6.03, 23.585]]}, "structure_relaxed_in_r2scan": {"lattice_angstrom": [[8.027, 0.0, 0.0], [0.0, 12.04, 0.0], [-0.01, 1.013, 38.698]], "species": ["Al", "Al", "Al", "Al", "Ru", "Ru", "Al", "Al", "Al", "Al", "Ru", "Ru", "Ru", "Ru", "Ru", "Ru", "Al", "Ge", "Al", "Al", "Al", "Al", "Al", "Al", "Ru", "Ru", "Ru", "Ru", "Ru", "Ru", "Ru", "Ru", "Ge", "Ge", "Ge", "Ge", "Ge", "Ge", "Ge", "Ge", "Ru", "Ge", "Ge", "Ge", "Ge", "Ge", "Ge", "Ge", "Ge", "Ge", "Ge", "Ge", "Ge", "Ge", "Ge", "Ge", "Ge", "Ge", "Ge", "Ge", "Ge", "Ge", "Ge", "Ge", "Ge", "Ge", "Ge", "Ge", "Ge", "Ge", "Ge", "Ge", "Ge", "Ge", "Ge", "Ge", "Ge", "Ge", "Ge", "Ge", "Ge", "Ge", "Ge", "Ge", "Ge", "Ge", "Ge", "Ge", "Ge", "Ge", "Ge", "Ge", "Ge", "Ge", "Ge", "Ge", "Ge", "Ge", "Ge", "Ge", "Ge", "Ge", "Ge", "Ge", "Ge", "Ge", "Ge", "Ge", "Ge", "Ge", "Ge", "Ge", "Ge", "Ge", "Ge", "Ge", "Ge", "Ge", "Ge", "Ge", "Ge", "Ge", "Ge", "Ge", "Ge", "Ge", "Ge", "Ge", "Ge", "Ge", "Ge", "Ge", "Ge", "Ru", "Ru", "Ru", "Ru", "Ru", "Ru", "Ru", "Ru", "Al", "Al", "Al", "Al", "Al", "Al", "Al", "Al", "Ru", "Ru", "Ru", "Ru", "Al", "Al", "Ru", "Ru", "Ru", "Ru", "Al", "Al", "Al", "Al", "Al", "Al", "Ru", "Al", "Ru", "Al", "Ru", "Al", "Ru", "Al", "Ru", "Al", "Ru", "Al", "Ru", "Al", "Ru", "Al", "Ru", "Al", "Ru", "Al", "Ru", "Al", "Ru", "Al", "Ru", "Al", "Ru", "Al", "Ru", "Al", "Ru", "Al", "Ru", "Al", "Ru", "Al", "Ru", "Al", "Ru", "Al", "Ru", "Al", "Ru", "Al", "Ru", "Al", "Ru", "Al"], "cartesian_positions_angstrom": [[2.008, 1.991, -12.993], [6.021, 1.992, -12.993], [2.022, 11.014, -12.962], [6.007, 11.014, -12.961], [8.028, 3.524, -13.034], [8.028, 0.473, -13.032], [6.013, 5.015, -12.917], [2.016, 5.015, -12.917], [6.021, 8.009, -12.882], [2.008, 8.009, -12.882], [4.014, 3.508, -12.95], [4.014, 0.469, -12.951], [8.028, 9.504, -12.935], [8.028, 6.504, -12.941], [4.014, 6.519, -12.906], [4.014, 9.513, -12.895], [8.028, 2.044, -11.086], [8.028, 11.019, -11.003], [4.014, 1.964, -10.999], [8.028, 5.009, -10.924], [4.014, 4.982, -10.901], [4.014, 11.045, -10.878], [8.028, 7.946, -10.881], [4.014, 8.042, -10.848], [6.102, 0.503, -10.727], [1.926, 0.502, -10.728], [1.988, 3.467, -10.713], [6.041, 3.467, -10.713], [6.074, 9.544, -10.566], [1.955, 9.544, -10.566], [2.022, 6.492, -10.558], [6.007, 6.493, -10.558], [2.515, 1.959, -8.812], [5.512, 1.96, -8.811], [2.097, 11.145, -8.653], [5.931, 11.145, -8.653], [2.056, 4.885, -8.67], [5.971, 4.885, -8.67], [2.015, 8.021, -8.593], [6.013, 8.021, -8.593], [8.027, 2.041, -8.499], [8.027, 11.804, -7.39], [8.027, 4.272, -7.329], [4.014, 11.911, -7.123], [4.014, 4.153, -7.151], [8.027, 8.046, -7.112], [4.014, 8.025, -7.1], [4.013, 2.02, -5.729], [4.013, 6.058, -5.632], [4.013, 9.984, -5.625], [0.0, 2.028, -5.861], [0.0, 6.064, -5.64], [0.0, 10.04, -5.651], [6.02, 10.033, -4.257], [6.02, 2.007, -4.257], [6.02, 6.02, -4.257], [2.007, 10.033, -4.257], [2.007, 2.007, -4.257], [2.007, 6.02, -4.257], [6.02, 12.04, -2.838], [6.02, 4.013, -2.838], [6.02, 8.027, -2.838], [2.007, 12.04, -2.838], [2.007, 4.013, -2.838], [2.007, 8.027, -2.838], [0.0, 8.027, -1.419], [0.0, 0.0, -1.419], [0.0, 4.013, -1.419], [4.013, 8.027, -1.419], [4.013, 0.0, -1.419], [4.013, 4.013, -1.419], [0.0, 10.033, 0.0], [0.0, 2.007, 0.0], [0.0, 6.02, 0.0], [4.013, 10.033, 0.0], [4.013, 2.007, 0.0], [4.013, 6.02, 0.0], [2.007, 6.02, 1.419], [2.007, 10.033, 1.419], [2.007, 2.007, 1.419], [6.02, 6.02, 1.419], [6.02, 10.033, 1.419], [6.02, 2.007, 1.419], [2.007, 8.027, 2.838], [2.007, 12.04, 2.838], [2.007, 4.013, 2.838], [6.02, 8.027, 2.838], [6.02, 12.04, 2.838], [6.02, 4.013, 2.838], [4.013, 4.013, 4.257], [4.013, 8.027, 4.257], [4.013, 0.0, 4.257], [8.027, 4.013, 4.257], [8.027, 8.027, 4.257], [8.027, 0.0, 4.257], [4.012, 6.02, 5.644], [4.012, 10.049, 5.701], [4.012, 1.99, 5.701], [8.025, 6.02, 5.644], [8.025, 10.048, 5.701], [8.025, 1.99, 5.701], [6.018, 6.017, 7.036], [2.005, 6.017, 7.036], [2.005, 1.961, 7.139], [6.018, 1.961, 7.139], [2.005, 10.074, 7.139], [6.018, 10.074, 7.139], [2.002, 8.006, 8.453], [6.017, 8.006, 8.453], [2.002, 4.028, 8.453], [6.017, 4.028, 8.453], [2.003, 12.036, 8.675], [6.017, 12.036, 8.675], [8.023, 7.972, 9.851], [4.009, 7.973, 9.849], [4.01, 4.061, 9.849], [8.023, 4.055, 9.853], [8.023, 12.034, 10.174], [4.01, 12.035, 10.173], [8.021, 6.014, 11.332], [4.007, 6.017, 11.331], [8.021, 9.824, 11.433], [4.007, 9.824, 11.433], [8.021, 2.202, 11.436], [4.007, 2.206, 11.429], [2.002, 6.016, 12.831], [6.012, 6.016, 12.831], [2.006, 2.77, 12.914], [6.014, 9.255, 12.912], [2.0, 9.255, 12.912], [6.008, 2.77, 12.913], [2.013, 12.034, 13.168], [6.002, 12.034, 13.169], [1.996, 4.466, 14.773], [6.016, 4.466, 14.773], [6.012, 7.562, 14.773], [2.0, 7.562, 14.773], [1.993, 1.505, 15.078], [6.018, 1.505, 15.078], [6.013, 10.524, 15.075], [1.998, 10.525, 15.075], [8.019, 6.018, 15.096], [4.006, 6.013, 15.094], [4.006, 3.009, 15.162], [8.019, 9.017, 15.167], [8.019, 3.014, 15.177], [4.006, 9.017, 15.167], [8.019, 12.029, 15.261], [4.006, 12.037, 15.254], [8.019, 4.524, 17.162], [4.005, 7.509, 17.162], [4.005, 4.519, 17.16], [8.019, 7.509, 17.161], [2.0, 6.018, 17.118], [6.011, 6.018, 17.118], [4.005, 1.514, 17.264], [8.019, 10.512, 17.262], [8.019, 1.513, 17.267], [4.005, 10.512, 17.26], [6.013, 3.034, 17.215], [1.999, 8.994, 17.215], [1.998, 3.034, 17.215], [6.012, 8.994, 17.215], [6.011, 12.03, 17.263], [1.999, 12.03, 17.263], [6.008, 10.514, 19.366], [8.018, 9.0, 19.352], [2.002, 10.514, 19.366], [4.005, 8.996, 19.359], [6.013, 1.508, 19.365], [8.018, 12.02, 19.373], [1.997, 1.508, 19.365], [4.005, 12.03, 19.373], [6.013, 4.526, 19.312], [8.018, 3.031, 19.348], [1.997, 4.526, 19.312], [4.005, 3.032, 19.351], [6.011, 7.507, 19.315], [8.018, 6.024, 19.313], [2.0, 7.507, 19.315], [4.005, 6.017, 19.319], [4.005, 10.519, 21.497], [6.01, 9.004, 21.489], [8.018, 10.513, 21.484], [2.0, 9.004, 21.489], [4.005, 1.502, 21.488], [6.012, 12.016, 21.486], [8.018, 1.497, 21.467], [1.998, 12.016, 21.486], [4.005, 4.52, 21.474], [6.014, 3.028, 21.466], [8.018, 4.528, 21.451], [1.996, 3.028, 21.466], [4.005, 7.513, 21.483], [6.01, 6.027, 21.471], [8.018, 7.516, 21.464], [2.0, 6.027, 21.471], [1.998, 10.515, 23.635], [4.005, 9.02, 23.638], [6.011, 10.515, 23.635], [8.018, 9.008, 23.608], [1.999, 1.495, 23.587], [4.005, 12.015, 23.627], [6.011, 1.495, 23.587], [8.018, 12.007, 23.587], [1.999, 4.522, 23.604], [4.005, 3.013, 23.614], [6.01, 4.522, 23.604], [8.018, 3.016, 23.551], [2.002, 7.524, 23.642], [4.005, 6.028, 23.624], [6.007, 7.524, 23.642], [8.018, 6.043, 23.572]]}}, {"contact_face": "(100)", "contact_strains_percent": [0.3, 0.3], "area_angstrom2": 80.5, "formula": "Al39Ge72Ru36", "electron_barrier_eV": 0.7, "hole_barrier_eV": -0.04, "interface_energy_J_per_m2": 1.12, "rough_electron_barriers_at_the_semiconductors_upper_and_lower_faces_from_the_field_in_its_middle_eV": [0.78, 0.61], "k_mesh": [4, 4, 1], "largest_force_eV_per_angstrom": 0.08, "relaxation_settled": true, "thickest_mixed_layer_angstrom": 0.1, "contact_atoms": 75, "contact_atoms_over_3.6_angstrom_from_the_semiconductors": 40, "structure_from_the_learned_potential": {"lattice_angstrom": [[4.013, 8.027, 0.0], [-8.027, 4.013, 0.0], [-3.894, -0.576, 33.053]], "species": ["Al", "Al", "Al", "Al", "Al", "Al", "Al", "Al", "Al", "Ru", "Ru", "Ru", "Ru", "Ru", "Ru", "Ru", "Ru", "Ru", "Al", "Al", "Ge", "Al", "Al", "Ge", "Ge", "Al", "Ge", "Ge", "Ge", "Ge", "Ge", "Ge", "Ge", "Ge", "Ge", "Ge", "Ge", "Ge", "Ge", "Ge", "Ge", "Ge", "Ge", "Ge", "Ge", "Ge", "Ge", "Ge", "Ge", "Ge", "Ge", "Ge", "Ge", "Ge", "Ge", "Ge", "Ge", "Ge", "Ge", "Ge", "Ge", "Ge", "Ge", "Ge", "Ge", "Ge", "Ge", "Ge", "Ge", "Ge", "Ge", "Ge", "Ge", "Ge", "Ge", "Ge", "Ge", "Ge", "Ge", "Ge", "Ge", "Ge", "Ge", "Ge", "Ge", "Ge", "Ge", "Ge", "Ge", "Ge", "Ge", "Ge", "Ge", "Al", "Al", "Ge", "Al", "Ge", "Al", "Al", "Al", "Al", "Ru", "Ru", "Ru", "Ru", "Ru", "Ru", "Ru", "Ru", "Ru", "Al", "Al", "Al", "Al", "Al", "Al", "Al", "Al", "Al", "Ru", "Ru", "Ru", "Ru", "Ru", "Ru", "Ru", "Ru", "Ru", "Al", "Al", "Al", "Al", "Al", "Al", "Al", "Al", "Al", "Ru", "Ru", "Ru", "Ru", "Ru", "Ru", "Ru", "Ru", "Ru"], "cartesian_positions_angstrom": [[-3.694, 2.591, -13.572], [-2.368, 5.258, -13.542], [-6.415, 3.947, -13.552], [-1.065, 1.248, -13.532], [-3.761, 9.269, -13.543], [-1.05, 7.908, -13.537], [1.626, 6.584, -13.513], [-5.089, 6.607, -13.517], [0.292, 3.942, -13.474], [-1.701, 9.957, -12.139], [-3.082, 7.245, -12.037], [-4.357, 4.574, -12.012], [0.908, 1.898, -11.983], [3.616, 7.256, -11.97], [0.95, 8.623, -11.965], [-0.374, 5.955, -11.874], [-1.73, 3.256, -11.865], [2.31, 4.615, -11.824], [-6.373, 3.906, -10.687], [-3.584, 9.266, -10.693], [-3.817, 2.56, -10.669], [-5.105, 6.487, -10.655], [-1.143, 8.006, -10.658], [-2.413, 5.389, -10.6], [-1.028, 1.219, -10.598], [0.297, 3.902, -10.618], [1.616, 6.628, -10.55], [-2.225, 3.788, -8.758], [-5.812, 7.852, -8.721], [2.085, 8.064, -8.543], [-1.987, 8.839, -8.382], [-6.064, 3.357, -8.31], [-0.005, 3.959, -7.393], [0.039, 8.158, -7.115], [-3.965, 8.1, -7.095], [-4.052, 3.999, -7.073], [4.001, 7.929, -7.018], [0.034, 10.076, -5.61], [-4.01, 6.043, -5.705], [-4.047, 10.01, -5.587], [0.008, 2.016, -5.751], [-0.003, 6.005, -5.812], [2.007, 6.02, -4.257], [-2.007, 2.007, -4.257], [-2.007, 6.02, -4.257], [-2.007, 10.033, -4.257], [-6.02, 6.02, -4.257], [2.007, 8.027, -2.838], [-2.007, 4.013, -2.838], [-2.007, 8.027, -2.838], [-6.02, 4.013, -2.838], [-6.02, 8.027, -2.838], [-4.013, 8.027, -1.419], [0.0, 0.0, -1.419], [0.0, 4.013, -1.419], [0.0, 8.027, -1.419], [-4.013, 4.013, -1.419], [-4.013, 10.033, 0.0], [0.0, 2.007, 0.0], [0.0, 6.02, 0.0], [0.0, 10.033, 0.0], [-4.013, 6.02, 0.0], [-2.007, 6.02, 1.419], [-2.007, 10.033, 1.419], [-6.02, 6.02, 1.419], [2.007, 6.02, 1.419], [-2.007, 2.007, 1.419], [-2.007, 8.027, 2.838], [-6.02, 4.013, 2.838], [-6.02, 8.027, 2.838], [2.007, 8.027, 2.838], [-2.007, 4.013, 2.838], [0.0, 4.013, 4.257], [0.0, 8.027, 4.257], [-4.013, 4.013, 4.257], [-4.013, 8.027, 4.257], [0.0, 0.0, 4.257], [-0.044, 5.998, 5.724], [0.006, 10.04, 5.655], [-3.962, 6.041, 5.738], [-3.986, 10.031, 5.642], [-0.02, 2.002, 5.674], [2.034, 5.918, 7.019], [-6.027, 6.057, 7.066], [-1.988, 10.021, 7.077], [-2.038, 2.041, 7.122], [-1.999, 6.03, 7.365], [1.723, 7.935, 8.313], [-5.717, 4.041, 8.412], [1.82, 3.99, 8.574], [-2.246, 8.203, 8.752], [-1.975, 3.904, 8.835], [3.955, 7.956, 9.287], [-3.712, 3.438, 10.68], [0.409, 4.658, 10.671], [-4.985, 7.388, 10.721], [-2.262, 6.013, 10.774], [-0.854, 8.701, 10.732], [-0.878, 1.999, 10.78], [1.69, 7.355, 10.772], [-3.626, 9.997, 10.777], [-6.202, 4.677, 10.864], [-1.601, 4.002, 12.031], [-2.941, 8.027, 12.056], [3.761, 8.017, 12.08], [-0.277, 6.682, 12.086], [1.062, 9.4, 12.082], [-4.264, 5.416, 12.12], [2.394, 5.342, 12.126], [-1.58, 10.658, 12.141], [1.096, 2.69, 12.148], [-3.603, 3.359, 13.626], [0.386, 4.683, 13.631], [1.737, 7.384, 13.63], [-3.613, 10.033, 13.637], [-0.935, 2.005, 13.635], [-2.256, 6.018, 13.643], [-6.279, 4.678, 13.658], [-0.918, 8.682, 13.666], [-4.94, 7.376, 13.681], [-1.599, 10.704, 15.11], [1.078, 9.374, 15.096], [3.748, 8.029, 15.095], [-2.934, 8.031, 15.095], [-0.259, 6.689, 15.099], [2.406, 5.363, 15.099], [-4.272, 5.352, 15.104], [-1.602, 4.012, 15.088], [1.069, 2.679, 15.104], [-6.279, 4.683, 16.586], [-3.605, 3.351, 16.587], [-0.94, 2.014, 16.586], [-3.6, 10.038, 16.584], [-0.931, 8.7, 16.589], [1.739, 7.374, 16.585], [-4.944, 7.355, 16.585], [-2.268, 6.017, 16.584], [0.391, 4.682, 16.583], [-1.587, 10.71, 18.093], [1.069, 9.38, 18.077], [3.75, 8.036, 18.066], [-2.939, 8.022, 18.07], [-0.268, 6.691, 18.072], [2.407, 5.353, 18.04], [-4.27, 5.348, 18.092], [-1.611, 4.015, 18.098], [1.068, 2.678, 18.061]]}, "structure_relaxed_in_r2scan": {"lattice_angstrom": [[4.013, 8.027, 0.0], [-8.027, 4.013, 0.0], [-3.892, -0.591, 33.149]], "species": ["Al", "Al", "Al", "Al", "Al", "Al", "Al", "Al", "Al", "Ru", "Ru", "Ru", "Ru", "Ru", "Ru", "Ru", "Ru", "Ru", "Al", "Al", "Ge", "Al", "Al", "Ge", "Ge", "Al", "Ge", "Ge", "Ge", "Ge", "Ge", "Ge", "Ge", "Ge", "Ge", "Ge", "Ge", "Ge", "Ge", "Ge", "Ge", "Ge", "Ge", "Ge", "Ge", "Ge", "Ge", "Ge", "Ge", "Ge", "Ge", "Ge", "Ge", "Ge", "Ge", "Ge", "Ge", "Ge", "Ge", "Ge", "Ge", "Ge", "Ge", "Ge", "Ge", "Ge", "Ge", "Ge", "Ge", "Ge", "Ge", "Ge", "Ge", "Ge", "Ge", "Ge", "Ge", "Ge", "Ge", "Ge", "Ge", "Ge", "Ge", "Ge", "Ge", "Ge", "Ge", "Ge", "Ge", "Ge", "Ge", "Ge", "Ge", "Al", "Al", "Ge", "Al", "Ge", "Al", "Al", "Al", "Al", "Ru", "Ru", "Ru", "Ru", "Ru", "Ru", "Ru", "Ru", "Ru", "Al", "Al", "Al", "Al", "Al", "Al", "Al", "Al", "Al", "Ru", "Ru", "Ru", "Ru", "Ru", "Ru", "Ru", "Ru", "Ru", "Al", "Al", "Al", "Al", "Al", "Al", "Al", "Al", "Al", "Ru", "Ru", "Ru", "Ru", "Ru", "Ru", "Ru", "Ru", "Ru"], "cartesian_positions_angstrom": [[-3.681, 2.601, -13.558], [-2.37, 5.249, -13.517], [-6.435, 3.975, -13.54], [-1.087, 1.252, -13.515], [-3.792, 9.271, -13.541], [-1.053, 7.899, -13.527], [1.614, 6.587, -13.51], [-5.117, 6.608, -13.505], [0.275, 3.953, -13.454], [-1.725, 9.965, -12.184], [-3.102, 7.252, -12.047], [-4.369, 4.584, -11.974], [0.892, 1.909, -11.979], [3.604, 7.264, -11.972], [0.949, 8.611, -11.945], [-0.383, 5.973, -11.872], [-1.741, 3.268, -11.852], [2.288, 4.619, -11.867], [-6.4, 3.914, -10.663], [-3.615, 9.273, -10.719], [-3.836, 2.54, -10.716], [-5.126, 6.523, -10.646], [-1.17, 8.024, -10.652], [-2.409, 5.411, -10.59], [-1.032, 1.21, -10.571], [0.308, 3.922, -10.617], [1.629, 6.609, -10.525], [-2.21, 3.838, -8.738], [-5.845, 7.582, -8.542], [2.081, 8.013, -8.524], [-1.994, 8.841, -8.376], [-6.089, 3.358, -8.295], [-0.03, 3.97, -7.339], [0.043, 8.151, -7.107], [-3.955, 8.117, -7.07], [-4.083, 3.99, -7.071], [3.995, 7.937, -6.987], [0.034, 10.068, -5.615], [-4.002, 6.046, -5.702], [-4.046, 10.014, -5.571], [-0.0, 2.015, -5.727], [-0.004, 6.019, -5.791], [2.007, 6.02, -4.257], [-2.007, 2.007, -4.257], [-2.007, 6.02, -4.257], [-2.007, 10.033, -4.257], [-6.02, 6.02, -4.257], [2.007, 8.027, -2.838], [-2.007, 4.013, -2.838], [-2.007, 8.027, -2.838], [-6.02, 4.013, -2.838], [-6.02, 8.027, -2.838], [-4.013, 8.027, -1.419], [0.0, 0.0, -1.419], [0.0, 4.013, -1.419], [0.0, 8.027, -1.419], [-4.013, 4.013, -1.419], [-4.013, 10.033, 0.0], [0.0, 2.007, 0.0], [0.0, 6.02, 0.0], [0.0, 10.033, 0.0], [-4.013, 6.02, 0.0], [-2.007, 6.02, 1.419], [-2.007, 10.033, 1.419], [-6.02, 6.02, 1.419], [2.007, 6.02, 1.419], [-2.007, 2.007, 1.419], [-2.007, 8.027, 2.838], [-6.02, 4.013, 2.838], [-6.02, 8.027, 2.838], [2.007, 8.027, 2.838], [-2.007, 4.013, 2.838], [0.0, 4.013, 4.257], [0.0, 8.027, 4.257], [-4.013, 4.013, 4.257], [-4.013, 8.027, 4.257], [0.0, 0.0, 4.257], [-0.005, 5.962, 5.68], [0.014, 10.054, 5.59], [-4.001, 6.076, 5.699], [-3.972, 10.028, 5.681], [-0.01, 2.003, 5.689], [2.031, 5.911, 7.049], [-6.021, 6.084, 7.091], [-1.911, 10.065, 7.069], [-2.065, 2.023, 7.078], [-1.997, 6.042, 7.213], [1.428, 7.94, 8.248], [-5.524, 4.077, 8.414], [1.744, 3.998, 8.629], [-1.138, 8.126, 8.378], [-2.69, 3.986, 8.515], [3.859, 7.964, 9.27], [-3.635, 3.394, 10.827], [0.404, 4.649, 10.744], [-4.966, 7.418, 10.722], [-2.281, 5.971, 10.874], [-1.014, 8.634, 10.773], [-0.915, 1.972, 10.848], [1.695, 7.358, 10.808], [-3.658, 10.022, 10.861], [-6.192, 4.628, 10.868], [-1.593, 3.984, 12.157], [-2.989, 8.007, 12.137], [3.75, 8.02, 12.17], [-0.286, 6.669, 12.132], [1.014, 9.364, 12.112], [-4.284, 5.396, 12.195], [2.373, 5.346, 12.194], [-1.594, 10.631, 12.182], [1.115, 2.659, 12.16], [-3.619, 3.338, 13.675], [0.394, 4.657, 13.674], [1.717, 7.378, 13.671], [-3.623, 10.017, 13.688], [-0.953, 1.983, 13.669], [-2.265, 6.019, 13.693], [-6.288, 4.656, 13.69], [-0.944, 8.653, 13.713], [-4.968, 7.377, 13.733], [-1.608, 10.688, 15.175], [1.06, 9.36, 15.162], [3.737, 8.015, 15.166], [-2.949, 8.017, 15.178], [-0.265, 6.665, 15.175], [2.396, 5.363, 15.183], [-4.282, 5.342, 15.17], [-1.612, 4.001, 15.156], [1.05, 2.656, 15.166], [-6.286, 4.666, 16.656], [-3.617, 3.344, 16.644], [-0.958, 1.998, 16.655], [-3.603, 10.033, 16.667], [-0.943, 8.684, 16.658], [1.73, 7.372, 16.666], [-4.963, 7.341, 16.654], [-2.279, 6.004, 16.656], [0.383, 4.661, 16.659], [-1.584, 10.699, 18.177], [1.047, 9.379, 18.152], [3.744, 8.03, 18.153], [-2.951, 8.008, 18.153], [-0.279, 6.68, 18.144], [2.4, 5.34, 18.122], [-4.28, 5.336, 18.162], [-1.629, 4.0, 18.167], [1.056, 2.66, 18.139]]}}, {"contact_face": "(110)", "contact_strains_percent": [0.9, -4.8], "area_angstrom2": 48.3, "formula": "Al28Ge44Ru28", "electron_barrier_eV": 0.55, "hole_barrier_eV": 0.11, "interface_energy_J_per_m2": 1.12, "k_mesh": [6, 4, 1], "largest_force_eV_per_angstrom": 0.105, "relaxation_settled": true, "thickest_mixed_layer_angstrom": 0.0, "contact_atoms": 56, "contact_atoms_over_3.6_angstrom_from_the_semiconductors": 40, "structure_from_the_learned_potential": {"lattice_angstrom": [[4.013, 4.013, 0.0], [-8.027, 4.013, 0.0], [-6.042, -0.01, 36.727]], "species": ["Ru", "Ru", "Ru", "Ru", "Al", "Al", "Al", "Al", "Al", "Al", "Al", "Al", "Ru", "Ru", "Ru", "Ru", "Ge", "Ge", "Ge", "Ge", "Ge", "Ge", "Ge", "Ge", "Ge", "Ge", "Ge", "Ge", "Ge", "Ge", "Ge", "Ge", "Ge", "Ge", "Ge", "Ge", "Ge", "Ge", "Ge", "Ge", "Ge", "Ge", "Ge", "Ge", "Ge", "Ge", "Ge", "Ge", "Ge", "Ge", "Ge", "Ge", "Ge", "Ge", "Ge", "Ge", "Ge", "Ge", "Ge", "Ge", "Ru", "Ru", "Ru", "Ru", "Al", "Al", "Al", "Al", "Al", "Al", "Al", "Al", "Ru", "Ru", "Ru", "Ru", "Ru", "Al", "Ru", "Al", "Ru", "Al", "Ru", "Al", "Ru", "Al", "Ru", "Al", "Ru", "Al", "Ru", "Al", "Ru", "Al", "Ru", "Al", "Ru", "Al", "Ru", "Al"], "cartesian_positions_angstrom": [[0.009, 4.02, -14.802], [-3.002, 7.024, -14.794], [-5.007, 5.029, -14.793], [-1.998, 2.014, -14.8], [0.517, 1.515, -14.783], [-4.513, 2.512, -14.783], [2.525, 3.526, -14.769], [-2.508, 4.514, -14.77], [-6.011, 4.018, -12.753], [-0.973, 2.986, -12.75], [0.992, 5.051, -12.75], [-4.004, 6.024, -12.699], [1.537, 2.55, -12.518], [-1.519, 5.49, -12.522], [-0.451, 0.526, -12.483], [-3.543, 3.5, -12.479], [2.268, 3.832, -10.629], [-2.244, 4.212, -10.63], [-4.87, 2.717, -10.557], [0.881, 1.298, -10.561], [-6.021, 4.008, -8.72], [-1.987, 3.32, -8.397], [1.987, 4.724, -8.398], [-3.986, 8.013, -7.165], [-4.044, 4.037, -7.168], [0.001, 4.016, -7.11], [-4.014, 6.024, -5.696], [0.059, 1.991, -5.689], [-0.057, 6.043, -5.692], [-2.007, 2.007, -4.257], [-2.007, 6.02, -4.257], [-6.02, 6.02, -4.257], [-2.007, 4.013, -2.838], [-6.02, 4.013, -2.838], [2.007, 4.013, -2.838], [0.0, 0.0, -1.419], [0.0, 4.013, -1.419], [-4.013, 4.013, -1.419], [0.0, 2.007, 0.0], [0.0, 6.02, 0.0], [-4.013, 6.02, 0.0], [-2.007, 6.02, 1.419], [2.007, 2.007, 1.419], [-2.007, 2.007, 1.419], [-6.02, 4.013, 2.838], [2.007, 4.013, 2.838], [-2.007, 4.013, 2.838], [0.0, 4.013, 4.257], [-4.013, 4.013, 4.257], [-8.027, 4.013, 4.257], [0.021, 6.009, 5.726], [-4.016, 6.019, 5.697], [-0.026, 2.017, 5.72], [-6.011, 5.327, 6.976], [-2.026, 6.722, 6.975], [-2.008, 2.019, 7.277], [-0.899, 0.723, 9.125], [-3.155, 3.307, 9.126], [1.735, 2.213, 9.198], [-1.766, 5.823, 9.2], [0.442, 1.494, 11.047], [-4.491, 2.534, 11.053], [2.468, 3.486, 11.092], [-2.505, 4.556, 11.095], [-0.018, 4.02, 11.27], [-5.014, 4.995, 11.314], [-3.048, 7.059, 11.315], [-2.025, 2.015, 11.322], [1.481, 2.504, 13.333], [-1.512, 5.532, 13.334], [-0.524, 0.503, 13.348], [-3.521, 3.52, 13.35], [-6.035, 4.018, 13.368], [-1.017, 3.02, 13.365], [0.987, 5.015, 13.365], [-4.029, 6.024, 13.372], [-2.52, 4.52, 15.498], [-2.022, 2.01, 15.508], [2.49, 3.513, 15.498], [-5.031, 5.02, 15.514], [-4.53, 2.512, 15.495], [-0.016, 4.017, 15.512], [0.486, 1.508, 15.494], [-3.027, 7.027, 15.514], [-4.028, 6.021, 17.649], [-3.526, 3.514, 17.646], [0.988, 5.018, 17.649], [1.489, 2.509, 17.649], [-6.035, 4.014, 17.648], [-1.519, 5.521, 17.649], [-1.018, 3.011, 17.649], [-0.518, 0.502, 17.646], [2.493, 3.51, 19.801], [-5.033, 5.016, 19.781], [-4.526, 2.509, 19.798], [-0.015, 4.013, 19.79], [0.484, 1.502, 19.798], [-3.024, 7.023, 19.782], [-2.522, 4.514, 19.802], [-2.022, 2.006, 19.785]]}, "structure_relaxed_in_r2scan": {"lattice_angstrom": [[4.013, 4.013, 0.0], [-8.027, 4.013, 0.0], [-6.041, -0.005, 36.655]], "species": ["Ru", "Ru", "Ru", "Ru", "Al", "Al", "Al", "Al", "Al", "Al", "Al", "Al", "Ru", "Ru", "Ru", "Ru", "Ge", "Ge", "Ge", "Ge", "Ge", "Ge", "Ge", "Ge", "Ge", "Ge", "Ge", "Ge", "Ge", "Ge", "Ge", "Ge", "Ge", "Ge", "Ge", "Ge", "Ge", "Ge", "Ge", "Ge", "Ge", "Ge", "Ge", "Ge", "Ge", "Ge", "Ge", "Ge", "Ge", "Ge", "Ge", "Ge", "Ge", "Ge", "Ge", "Ge", "Ge", "Ge", "Ge", "Ge", "Ru", "Ru", "Ru", "Ru", "Al", "Al", "Al", "Al", "Al", "Al", "Al", "Al", "Ru", "Ru", "Ru", "Ru", "Ru", "Al", "Ru", "Al", "Ru", "Al", "Ru", "Al", "Ru", "Al", "Ru", "Al", "Ru", "Al", "Ru", "Al", "Ru", "Al", "Ru", "Al", "Ru", "Al", "Ru", "Al"], "cartesian_positions_angstrom": [[0.007, 4.017, -14.781], [-3.009, 7.019, -14.754], [-5.004, 5.028, -14.754], [-2.0, 2.011, -14.772], [0.516, 1.508, -14.716], [-4.516, 2.514, -14.716], [2.526, 3.525, -14.713], [-2.513, 4.51, -14.713], [-6.014, 4.017, -12.674], [-0.979, 2.99, -12.722], [0.992, 5.045, -12.722], [-4.007, 6.024, -12.657], [1.531, 2.547, -12.518], [-1.519, 5.487, -12.519], [-0.467, 0.529, -12.437], [-3.535, 3.493, -12.435], [2.252, 3.791, -10.606], [-2.236, 4.242, -10.606], [-4.81, 2.623, -10.487], [0.808, 1.398, -10.487], [-6.019, 4.015, -8.733], [-1.994, 3.319, -8.367], [1.997, 4.713, -8.369], [-3.967, 8.015, -7.161], [-4.057, 4.026, -7.16], [0.002, 4.014, -7.096], [-4.013, 6.021, -5.702], [0.06, 1.991, -5.686], [-0.059, 6.037, -5.686], [-2.007, 2.007, -4.257], [-2.007, 6.02, -4.257], [-6.02, 6.02, -4.257], [-2.007, 4.013, -2.838], [-6.02, 4.013, -2.838], [2.007, 4.013, -2.838], [0.0, 0.0, -1.419], [0.0, 4.013, -1.419], [-4.013, 4.013, -1.419], [0.0, 2.007, 0.0], [0.0, 6.02, 0.0], [-4.013, 6.02, 0.0], [-2.007, 6.02, 1.419], [2.007, 2.007, 1.419], [-2.007, 2.007, 1.419], [-6.02, 4.013, 2.838], [2.007, 4.013, 2.838], [-2.007, 4.013, 2.838], [0.0, 4.013, 4.257], [-4.013, 4.013, 4.257], [-8.027, 4.013, 4.257], [0.036, 6.01, 5.722], [-4.015, 6.02, 5.686], [-0.039, 2.017, 5.722], [-6.015, 5.33, 6.955], [-2.015, 6.71, 6.954], [-2.01, 2.014, 7.295], [-0.832, 0.627, 9.075], [-3.217, 3.395, 9.072], [1.758, 2.237, 9.192], [-1.782, 5.79, 9.193], [0.458, 1.484, 11.018], [-4.5, 2.533, 11.021], [2.473, 3.481, 11.106], [-2.503, 4.551, 11.107], [-0.015, 4.015, 11.248], [-5.014, 4.995, 11.31], [-3.042, 7.049, 11.309], [-2.022, 2.009, 11.267], [1.479, 2.5, 13.302], [-1.509, 5.529, 13.302], [-0.524, 0.505, 13.305], [-3.519, 3.512, 13.306], [-6.035, 4.015, 13.361], [-1.012, 3.019, 13.346], [0.982, 5.01, 13.346], [-4.028, 6.021, 13.37], [-2.521, 4.513, 15.468], [-2.022, 2.007, 15.48], [2.491, 3.514, 15.468], [-5.032, 5.019, 15.496], [-4.527, 2.512, 15.467], [-0.015, 4.014, 15.493], [0.483, 1.503, 15.466], [-3.024, 7.023, 15.497], [-4.028, 6.02, 17.623], [-3.526, 3.513, 17.627], [0.988, 5.017, 17.625], [1.489, 2.508, 17.622], [-6.035, 4.014, 17.625], [-1.519, 5.52, 17.623], [-1.018, 3.01, 17.625], [-0.517, 0.501, 17.626], [2.49, 3.509, 19.781], [-5.031, 5.015, 19.751], [-4.527, 2.506, 19.78], [-0.015, 4.014, 19.769], [0.484, 1.508, 19.78], [-3.026, 7.025, 19.751], [-2.52, 4.518, 19.782], [-2.022, 2.007, 19.757]]}}], "notes_on_the_results": {"notes": ["at hole barriers under 0.02 eV the Fermi level is inside r²SCAN's own valence band, whose holes may hold the barrier up", "in 1 of its 3 cells the two crystals have mixed, so the interface isn't abrupt: the barrier there is that of the mixed layer found, and not of the contact's own crystal and face, and the interface energy includes the heat of that reaction, as far as this thin cell and short search let it go", "the search could add or remove atoms at the chemical potentials given, as if from a reservoir, and the interface energy includes what that gained; had the two crystals been their only source, with pure elements left over, the same cells would give 1.08 J/m², or less if those elements reacted in turn"]}, "run_times": ["structure search with the learned potential PET-MAD, 6 runs (100 to 213 atoms): 318 to 1,367 s each on 16 vCPUs (AMD EPYC, Intel Xeon).", "r²SCAN relaxation in our DFT code (213 atoms): 196 s on 60 vCPUs (AMD EPYC).", "r²SCAN single point in our DFT code (213 atoms): 273 s on 60 vCPUs (AMD EPYC).", "r²SCAN relaxation in our DFT code, 2 runs (100 to 147 atoms): 96 to 258 s each on 16 vCPUs (AMD EPYC).", "r²SCAN single point in our DFT code, 2 runs (100 to 147 atoms): 178 to 238 s each on 16 vCPUs (AMD EPYC)."]}